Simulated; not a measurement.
{"formula": "Ca2TaMoO6", "space_group": "C2/m", "property": "magnetic ground state among collinear orders", "method": {"name": "r²SCAN+U (U = 2.7 eV on Mo)", "program": "dft", "known_error": "On oxides and halides with a U in our tests, it told rightly whether a magnet has a net moment or is an antiferromagnet in 158 of 184, missed measured ordered moments by 0.3 μB on average, and gave an order to 10 of 11 that really have none. Its competing phases and elements may have used one too. Put on one zero, their energies agreed within 0.13 meV per atom in nine of ten, but about one magnetic run in fifty ended in another state."}, "notes": ["The moments are spins alone, and a site's is that within a sphere whose radius is about 0.4 of its atom's shortest bond. That holds only a third to three quarters of a 4d or 5d ion's spin.", "The values with spin–orbit coupling rest on a further run, with no atom moved and the spins started along c. All the others leave it out.", "The gap in r²SCAN+U may be too narrow, but a U on Mo or W can also open a gap in a crystal that is really a metal."], "caution": "Some of these results are doubtful; see the notes after them.", "structure": {"cell": {"a": 9.623, "b": 5.62, "c": 5.602, "beta": 125.07}, "sites": [["Ca", "4i", 0.2506, 0, 0.7721], ["Ta", "2a", 0, 0, 0], ["Mo", "2d", 0, 0.5, 0.5], ["O", "4i", 0.2396, 0, 0.3476], ["O", "8j", 0.0605, 0.2446, 0.8203]], "relaxed_in": "r²SCAN+U (U = 2.7 eV on Mo)", "starting_structure": "a calculated one from the Alexandria database"}, "values": {"magnetic_order": "antiferromagnetic", "kind_of_order_is_decided_in_this_method": true, "net_moment_μB_per_formula_unit": 0.0, "site_moments_μB": {"Mo": [1.68, -1.68]}, "with_spin_orbit": {"sizes_of_spin_moments_μB": {"Mo": 1.68}}, "without_it_on_the_same_k_points": {"sizes_of_spin_moments_μB": {"Mo": 1.68}}, "list_of_orders": [{"order": "the ground state's order (spins opposed in half of the Mo–Mo pairs at 5.57 Å and 3/4 at 5.61 Å)", "energy_meV_per_magnetic_atom": -21}, {"order": "spins opposed in half of the Mo–Mo pairs at 5.57 Å and half at 5.61 Å", "energy_meV_per_magnetic_atom": -18.4}, {"order": "spins opposed in none of the Mo–Mo pairs at 5.57 Å and 3/4 at 5.61 Å", "energy_meV_per_magnetic_atom": -16.1}, {"order": "spins opposed in all of the Mo–Mo pairs at 5.57 Å and 1/4 at 5.61 Å", "energy_meV_per_magnetic_atom": -13.6}, {"order": "parallel spins", "energy_meV_per_magnetic_atom": 0}]}, "ground_state": {"method": "r²SCAN+U", "program": "dft", "energy_above_hull_meV_per_atom": 0}, "notes_on_the_results": {"notes": ["By their coarse meshes of k-points, the list's energies can be several meV off.", "Spins are opposed in half of the Mo–Mo pairs at 5.57 Å and in 3/4 at 5.61 Å. The spins form alternating (1 1 −1) layers, 4.0 Å apart.", "This is the lowest state found from seven collinear starts. The list's distances and energies, per Mo, are from rougher runs with fewer k-points, on the structure relaxed from parallel spins. With the full k-points, and relaxed only where that promised a gain, this state lies 21 meV per Mo below parallel spins. Relaxing this order promised next to no gain, so its structure is the one to which the parallel start relaxed. The list leaves out further states, from −10.9 up."]}}